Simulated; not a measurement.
{"formula": "TaPd4Pt", "space_group": "C2/m", "property": "Bader charges", "method": {"name": "r²SCAN, with Bader's analysis of the density", "program": "our DFT code", "known_error": "In our tests on over 100 crystals, our DFT code's and VASP's mean charges of an element differed by 0.01 e in the median, and by about 0.3 e at most, in perchlorates, where our DFT code's match a calculation with all the electrons."}, "notes": ["Sites are numbered by element in the order of the structure's list, and are given only where an element's atoms differ by 0.05 e or more.", "A Bader charge is not an oxidation state: in a salt it's usually smaller, and in an alloy it also counts how the atoms share the space.", "Our own script averages the atoms' charges, and gives any maximum of the density on a bond between two like atoms of a non-metal or metalloid to those atoms.", "Electrons between the atoms, as in an electride, count as an atom's unless the density has a maximum there.", "The values leave out spin–orbit coupling."], "structure": {"cell": {"a": 4.848, "b": 8.34, "c": 4.794, "beta": 109.96}, "sites": [["Ta", "2a", 0, 0, 0], ["Pd", "4g", 0, 0.3342, 0], ["Pd", "4h", 0, 0.1643, 0.5], ["Pt", "2d", 0, 0.5, 0.5]], "relaxed_in": "r²SCAN", "starting_structure": "a calculated one from the Alexandria database"}, "values": {"mean_charges_e": {"Ta": 1.65, "Pd": -0.28, "Pt": -0.53}, "charges_of_unlike_sites_e": {"Pd1": -0.35, "Pd2": -0.21}, "mean_basin_volumes_Å3": {"Ta": 12.8, "Pd": 15.2, "Pt": 17.4}}, "ground_state": {"method": "r²SCAN", "program": "our DFT code", "energy_above_hull_meV_per_atom": 101, "magnetic_order": "none"}, "run_times": {"this_property": ["Our DFT code, r²SCAN single point with Bader charges (6 atoms, 972 k-points): 64 s on 4 vCPUs (Intel Xeon)."]}}